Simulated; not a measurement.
{"subject": "A step of wet etching: the Si–Si bond of Si(SiH₃)(CH₃)(OH)–SiH₃, attacked in water by H₂O₂, as an oxidant, with 3 further water molecules", "context": "The cluster is a free molecule that stands for one site of silicon with carbon, with no lattice to hold it. The etchant is met in peroxide baths. Clusters and etchants are crossed systematically, so this needn't be a workable etch, and one step's rate isn't a film's etch rate.", "cluster_smiles": "C[Si:1](O)([SiH3])[SiH3:2]", "etchant_smiles": "[OH:3][OH:4]", "numbered_atoms": "1 is the centre, 2 leaves it, and 3 or an atom like it attacks, and parts from 4. Protons on N, O, S and halogens are free to move, so the names are of the starting forms.", "total_charge": 0, "method": {"search": "A learned potential (OrbMol-v2), with a correction for the solvent that we fitted to DFT, searched at random for the complexes, intermediates and saddles, with protons passing directly or by way of the other molecules. It kept only paths on which the named etchant breaks the named bond, though a water may bind the centre too, and which leave the cluster's other bonds whole. So an attack by another of the molecules, on another bond or on a capping group may be faster. Most of that search ran on a quicker network that we taught to copy the potential, which then refined the lowest. All structures are closed shells, so no path by way of radicals, or of the solid's own electrons and holes, was searched.", "structures_and_vibrations": "B3LYP-D4 in PySCF, in a C-PCM continuum of water with SMD's radii (but at least 2 Å for metals), then converged the lowest candidates, followed each saddle downhill to both its ends by relaxations in short steps, and gave the vibrations, by differences of its forces. Its basis is def2-SVP on H to F, and def2-TZVP on heavier atoms without the main groups' f functions, with diffuse functions on N, chalcogens and halogens. Every structure, vibration and energy here is from DFT or beyond. ", "energies": "Final energies are single points by PySCF, in the def2-TZVPD basis with density fitting, in SMD's continuum of water at 25 °C, with SMD18's radii for Br and I and at least 2 Å for each metal. Elements past Kr have def2's scalar-relativistic core potentials, and there is no other relativity, no spin–orbit coupling and no counterpoise correction. The second continuum is C-PCM, with 1.2 times the van der Waals radii (1.32 Å for H, and at least 2.4 Å for metals) and no surface tensions. The values in a vacuum are on the same structures. There most ions with two or more negative charges don't bind their last electrons, which only the basis holds in. CCSD(T) is a composite estimate of its basis limit in a vacuum, with ωB97M-V's solvation energy added: Hartree–Fock in quadruple zeta, MP2's correlation extrapolated from triple and quadruple zeta (both by PySCF), and Psi4's DLPNO-CCSD(T) less its local MP2 in triple zeta, with its normal cut-offs, but for a tight one on pairs and looser ones on triples. The bases are jun-cc-pV(n+d)Z for H, B to F and Al to Cl, cc-pwCVnZ for the d block, and aug-cc-pwCVnZ less its highest diffuse shell for the heavier p block, with core potentials from Cu on. The d block's outer cores and the heavier p block's d shells are correlated, and other cores are frozen. On 14 small reactions of ours, the local approximation was 0.014 eV (0.6% of their mean size) from canonical CCSD(T) on average, and at most 0.04 eV (3%), and bound every complex a little too weakly.", "charges_and_bond_orders": "Charges, Wiberg's bond orders (both in intrinsic atomic orbitals) and frontier levels are ωB97M-V's in SMD. Atoms are numbered by their lines in that point's own structure, and angles are in degrees.", "free_energies": "A free energy adds to each method's energy the zero-point and thermal terms of a rigid rotor and harmonic oscillator, with Grimme's free-rotor entropy for soft modes, at 1 mol/L. Each state is the lowest arrangement that was found for it, with no symmetry number or entropy of conformers, so values are for one bond. Changes of conformer and of hydrogen bonds, the moves of protons away from an intermediate's centre or within the reactants' and products' complexes, and a metal's uptake of water are all taken to be fast.", "barriers_and_rates": "The barrier is the largest rise in free energy along the path, from the separate reactants, their complex, or any intermediate that is reached before that rise's top. B3LYP-D4, with estimated thermal terms, judges which minima off the path are so reached. But where such a minimum seemed deep enough to raise the barrier, and its way in lay within about 30 kJ/mol of that top, ωB97M-V at 25 °C settles it for all methods. Every method's barrier is along the path that is lowest by ωB97M-V, which needn't be its own lowest. Rates are Eyring's, with no tunnelling or recrossing. The continuum is that of pure water at 25 °C at every temperature, which is a rough stand-in for a hot or concentrated bath, and its own entropy is counted in the energy. Bringing molecules together costs a gas's entropy here, so a barrier from the separate reactants probably grows too fast with temperature, by roughly 15 kJ/mol in 100 K, and these rates give no reliable activation energy."}, "known_errors": "These calculations missed their check against measurements, in every method. On 31 measured rates of molecules in water, ωB97M-V's barriers are 13 kJ/mol (17%) off on average, which is over a hundredfold in rate. It orders 49 of 53 clearly different pairs of molecules' rates rightly, but its differences are about as far off as the measured ones are large. Against 19 etch rates of Si, Ge and their compounds, each taken as one site's barrier, it's 27 kJ/mol (30%) off, and orders only 16 of 21 clear pairs rightly, so it doesn't predict selectivities. Its 22 activation energies are 30 kJ/mol (51%) too low on average. No molecule tested an oxidation, fluoride's attack on Si, or any bond of Si or Ge but Si–O, and nothing tested HfO₂, ZrO₂, a low-k film or any III–V compound but AlN. For Si–Si and Si–H bonds, ωB97M-V's barriers are 4 kJ/mol (5%) off on average against five etch rates of silicon, in baths with no oxidant. In our oxidations by peroxides, ωB97M-V is on average 14 kJ/mol (about 12% of the barrier) above CCSD(T) at 100 highest saddles whose O–O is over 1.7 Å, by up to 49, but on average level with it at 292 shorter ones. So a barrier with a long O–O is probably too high, and its choice between two mechanisms with unlike O–O lengths is unreliable. The products' complex is the lowest oxidised form that was found, which may lie further steps beyond the last saddle. In our own tests, three new searches in place of the one, with an earlier and less thorough way of following them up, moved 102 barriers by 4 kJ/mol (6%) on average, 13 of them by over 10, and by at most 26. Converging and vibrating the structures again in a triple-zeta basis on every atom moved 21 smaller cases' barriers by 1.2 kJ/mol (1.4%) on average, and by at most 4. The forces leave out the grid's response. Adding it, on a finer grid, moved 34 structures' free energies by 0.3 kJ/mol on average (0.4% of a typical barrier), and by at most 3.", "separate_reactants": {"about": "The zero of every level is the cluster alone at 1 mol/L, and the etchant together with its waters at 1 mol/L, each in the continuum.", "cluster": {"centre": "Si2", "centre's_charge": 0.92, "centre's_neighbours": [{"atoms": "Si2–Si5", "group": "SiH₃, which leaves", "length_ang": 2.357, "bond_order": 0.94, "charge": 0.33}, {"atoms": "Si2–C1", "group": "CH₃", "length_ang": 1.865, "bond_order": 0.89, "charge": -0.88, "angle_from_the_leaving_atom": 111}, {"atoms": "Si2–O3", "group": "OH", "length_ang": 1.68, "bond_order": 0.73, "charge": -0.91, "hydrogen_bonds_accepted": 0, "angle_from_the_leaving_atom": 110}, {"atoms": "Si2–Si4", "group": "SiH₃", "length_ang": 2.357, "bond_order": 0.94, "charge": 0.33, "angle_from_the_leaving_atom": 109}], "highest_filled_eV": -9.05, "lowest_empty_eV": 0.894}, "etchant_with_its_waters": {"molecules": "H₂O₂ + 3 H₂O", "highest_filled_eV": -10.452}}, "mechanism": "oxidation in several steps", "lowest_path_found": [{"point": "the reactants' complex", "molecules": "Si₃CH₁₀O + H₂O₂ + 3 H₂O", "free_energy_at_25_C_kJ_per_mol": {"ωB97M-V": 25.2, "PBE0-D3(BJ)": 19.9, "r²SCAN-D4": 18.4, "LC-ωPBE-D3(BJ)": 25.3, "ωB97M-V in C-PCM": 24.2}, "energy_without_thermal_terms_by_ωB97M-V_kJ_per_mol": -31.2, "centre": "Si2", "centre's_charge": 0.9, "centre's_neighbours": [{"atoms": "Si2–Si5", "group": "SiH₃, which leaves", "length_ang": 2.356, "bond_order": 0.95, "charge": 0.34}, {"atoms": "Si2–C1", "group": "CH₃", "length_ang": 1.865, "bond_order": 0.9, "charge": -0.88, "angle_from_the_leaving_atom": 112}, {"atoms": "Si2–O3", "group": "OH", "length_ang": 1.68, "bond_order": 0.72, "charge": -0.86, "hydrogen_bonds_accepted": 2, "angle_from_the_leaving_atom": 109}, {"atoms": "Si2–Si4", "group": "SiH₃", "length_ang": 2.356, "bond_order": 0.94, "charge": 0.34, "angle_from_the_leaving_atom": 110}]}, {"point": "saddle 1", "what": "Between the two ends of its descents, Si2–O6 forms, H21 moves from O6 to O10 and H26 moves from O10 to O9.", "unstable_mode_per_cm": "539i", "that_mode_mostly_changes": ["O10–H26", "O9–H26"], "free_energy_at_25_C_kJ_per_mol": {"ωB97M-V": 104.1, "PBE0-D3(BJ)": 102.6, "r²SCAN-D4": 88.9, "LC-ωPBE-D3(BJ)": 107.7, "ωB97M-V in C-PCM": 113.5}, "energy_without_thermal_terms_by_ωB97M-V_kJ_per_mol": 46.7, "centre": "Si2", "centre's_charge": 0.93, "centre's_neighbours": [{"atoms": "Si2–Si5", "group": "SiH₃, which leaves", "length_ang": 2.377, "bond_order": 0.91, "charge": 0.3}, {"atoms": "Si2–C1", "group": "CH₃", "length_ang": 1.887, "bond_order": 0.86, "charge": -0.86, "angle_from_the_leaving_atom": 113}, {"atoms": "Si2–O3", "group": "OH", "length_ang": 1.816, "bond_order": 0.51, "charge": -0.91, "hydrogen_bonds_accepted": 1, "angle_from_the_leaving_atom": 86}, {"atoms": "Si2–Si4", "group": "SiH₃", "length_ang": 2.395, "bond_order": 0.88, "charge": 0.3, "angle_from_the_leaving_atom": 136}, {"atoms": "Si2–O6", "group": "O(O)", "length_ang": 1.934, "bond_order": 0.41, "charge": -0.53, "hydrogen_bonds_accepted": 1, "angle_from_the_leaving_atom": 91}], "other_changing_bonds": [{"atoms": "O6–H21", "length_ang": 1.57, "bond_order": 0.17}, {"atoms": "O9–H26", "length_ang": 1.187, "bond_order": 0.44}, {"atoms": "O10–H21", "length_ang": 1.024, "bond_order": 0.67}, {"atoms": "O10–H26", "length_ang": 1.237, "bond_order": 0.4}]}, {"point": "intermediate 1", "what": "an adduct", "molecules": "Si₃CH₁₁O₃⁻ + H₃O⁺ + 2 H₂O", "free_energy_at_25_C_kJ_per_mol": {"ωB97M-V": 99.0, "PBE0-D3(BJ)": 93.1, "r²SCAN-D4": 79.3, "LC-ωPBE-D3(BJ)": 107.4, "ωB97M-V in C-PCM": 105.2}, "energy_without_thermal_terms_by_ωB97M-V_kJ_per_mol": 39.7, "centre": "Si2", "centre's_charge": 1.05, "centre's_neighbours": [{"atoms": "Si2–Si5", "group": "SiH₃, which leaves", "length_ang": 2.394, "bond_order": 0.85, "charge": 0.27}, {"atoms": "Si2–C1", "group": "CH₃", "length_ang": 1.883, "bond_order": 0.84, "charge": -0.88, "angle_from_the_leaving_atom": 116}, {"atoms": "Si2–O3", "group": "OH", "length_ang": 1.751, "bond_order": 0.6, "charge": -0.83, "hydrogen_bonds_accepted": 1, "angle_from_the_leaving_atom": 132}, {"atoms": "Si2–Si4", "group": "SiH₃", "length_ang": 2.46, "bond_order": 0.77, "charge": 0.18, "angle_from_the_leaving_atom": 90}, {"atoms": "Si2–O6", "group": "O(O)", "length_ang": 1.86, "bond_order": 0.45, "charge": -0.54, "hydrogen_bonds_accepted": 1, "angle_from_the_leaving_atom": 82}]}, {"point": "saddle 2", "what": "Between the two ends of its descents, Si5–O6 forms, Si2–Si5 breaks, O6–O7 breaks, H23 moves from O8 to O9 and H26 moves from O9 to O7.", "unstable_mode_per_cm": "403i", "that_mode_mostly_changes": ["O6–O7", "Si5–O6"], "free_energy_at_25_C_kJ_per_mol": {"ωB97M-V": 119.2, "PBE0-D3(BJ)": 106.4, "r²SCAN-D4": 73.2, "LC-ωPBE-D3(BJ)": 142.1, "ωB97M-V in C-PCM": 122.9}, "energy_without_thermal_terms_by_ωB97M-V_kJ_per_mol": 59.1, "centre": "Si2", "centre's_charge": 1.13, "centre's_neighbours": [{"atoms": "Si2–Si5", "group": "SiH₃, which leaves", "length_ang": 2.448, "bond_order": 0.73, "charge": 0.29}, {"atoms": "Si2–C1", "group": "CH₃", "length_ang": 1.877, "bond_order": 0.83, "charge": -0.9, "angle_from_the_leaving_atom": 115}, {"atoms": "Si2–O3", "group": "OH", "length_ang": 1.74, "bond_order": 0.61, "charge": -0.84, "hydrogen_bonds_accepted": 1, "angle_from_the_leaving_atom": 133}, {"atoms": "Si2–Si4", "group": "SiH₃", "length_ang": 2.455, "bond_order": 0.77, "charge": 0.18, "angle_from_the_leaving_atom": 87}, {"atoms": "Si2–O6", "group": "O(O)", "length_ang": 1.775, "bond_order": 0.53, "charge": -0.56, "hydrogen_bonds_accepted": 1, "angle_from_the_leaving_atom": 72}], "other_changing_bonds": [{"atoms": "Si5–O6", "length_ang": 2.55, "bond_order": 0.14}, {"atoms": "O6–O7", "length_ang": 1.61, "bond_order": 0.81}, {"atoms": "O8–H23", "length_ang": 1.025, "bond_order": 0.65}, {"atoms": "O9–H23", "length_ang": 1.561, "bond_order": 0.17}]}, {"point": "the products' complex", "molecules": "Si₃CH₁₀O₂ + 4 H₂O", "free_energy_at_25_C_kJ_per_mol": {"ωB97M-V": -514.9, "PBE0-D3(BJ)": -491.7, "r²SCAN-D4": -506.8, "LC-ωPBE-D3(BJ)": -504.1, "ωB97M-V in C-PCM": -518.4}, "energy_without_thermal_terms_by_ωB97M-V_kJ_per_mol": -578.1, "centre": "Si2", "centre's_charge": 1.39, "centre's_neighbours": [{"atoms": "Si2–Si5", "group": "SiH₃(O), which leaves", "length_ang": 3.131, "bond_order": 0, "charge": 1.01}, {"atoms": "Si2–C1", "group": "CH₃", "length_ang": 1.852, "bond_order": 0.85, "charge": -0.91}, {"atoms": "Si2–O3", "group": "OH", "length_ang": 1.657, "bond_order": 0.76, "charge": -0.89, "hydrogen_bonds_accepted": 1}, {"atoms": "Si2–Si4", "group": "SiH₃", "length_ang": 2.349, "bond_order": 0.92, "charge": 0.32}, {"atoms": "Si2–O6", "group": "O(Si)", "length_ang": 1.666, "bond_order": 0.69, "charge": -1.0, "hydrogen_bonds_accepted": 1}]}], "barrier": {"at_25_C_kJ_per_mol": {"ωB97M-V": 119.2, "PBE0-D3(BJ)": 106.4, "r²SCAN-D4": 88.9, "LC-ωPBE-D3(BJ)": 142.1, "ωB97M-V in C-PCM": 122.9}, "range_over_the_methods_kJ_per_mol": 53.2, "that_range_as_percent_of_ωB97M-V's_barrier": 45, "by_ωB97M-V_it_runs": "from the separate reactants to saddle 2", "its_parts_by_ωB97M-V_kJ_per_mol": {"energy_in_a_vacuum": 6.0, "the_continuum": 53.1, "zero_point_energy": 2.8, "thermal_enthalpy": -3.8, "minus_T_times_entropy": 61.1}, "the_same_rise_by_the_structures'_B3LYP-D4_kJ_per_mol": 111.4}, "rates": [{"celsius": 25, "barrier_by_ωB97M-V_kJ_per_mol": 119.2, "log10_of_the_rate_per_second_with_1_mol_per_L_of_etchant": {"ωB97M-V": -8.1, "PBE0-D3(BJ)": -5.8, "r²SCAN-D4": -2.8, "LC-ωPBE-D3(BJ)": -12.1, "ωB97M-V in C-PCM": -8.7}, "log10_of_the_dilute_rate_constant_from_the_separate_reactants_by_ωB97M-V_L_per_mol_s": -8.1}, {"celsius": 80, "barrier_by_ωB97M-V_kJ_per_mol": 130.6, "log10_of_the_rate_per_second_with_1_mol_per_L_of_etchant": {"ωB97M-V": -6.5, "PBE0-D3(BJ)": -4.6, "r²SCAN-D4": -2.0, "LC-ωPBE-D3(BJ)": -9.8, "ωB97M-V in C-PCM": -7.0}}], "net_reaction": {"about": "That bond's reaction with the neutral reagent, between separate molecules in the continuum with no explicit water, each at 1 mol/L but for water, which is pure. The path's own products may differ from these, as by taking up water. Against eight measured equilibria, ωB97M-V's net reactions are 28 kJ/mol (109%) too favourable for the four in which HF replaces a borate's OH, and 6 (47%) off on average for the rest.", "smiles": "C[Si](O)([SiH3])[SiH3] + OO >> C[Si](O)([SiH3])O[SiH3] + O", "free_energy_at_25_C_kJ_per_mol": {"ωB97M-V": -534.9, "PBE0-D3(BJ)": -507.0, "r²SCAN-D4": -522.1, "LC-ωPBE-D3(BJ)": -523.4, "CCSD(T)": -543.3, "ωB97M-V in C-PCM": -537.0}, "energy_without_thermal_terms_by_ωB97M-V_kJ_per_mol": -551.5}, "other_saddles_or_held_points": {"about": "These are the structures' own B3LYP-D4 energies, with no thermal terms, above the reactants' complex. None is on the paths above.", "list": [{"between": ["intermediate 1", "a side reaction's product"], "is_a_saddle": true, "energy_kJ_per_mol": 86.3, "changing_bonds_ang": ["O–H 1.34", "O–H 1.10"]}]}, "starts_in_the_search": 8426, "series": ["Si(SiH₃)(OH)R–SiH₃, in which what changes is the group R on the centre", "Si(SiH₃)(CH₃)(OH)–SiH₃ with each etchant"], "structures_ang": {"the separate cluster": ["C -0.356 -0.721 1.821", "Si 0.372 -0.160 0.198", "O 2.010 -0.525 0.285", "Si 0.073 2.158 -0.106", "Si -0.616 -1.307 -1.609", "H -0.205 -1.803 1.962", "H -1.439 -0.517 1.843", "H 0.114 -0.187 2.663", "H 2.569 -0.293 -0.472", "H -1.375 2.488 -0.214", "H 0.743 2.626 -1.351", "H 0.638 2.932 1.035", "H -0.496 -2.783 -1.445", "H 0.031 -0.937 -2.898", "H -2.063 -0.971 -1.712"], "the reactants' complex": ["C 1.384 2.339 -0.693", "Si 1.340 0.786 0.338", "O -0.127 0.042 -0.006", "Si 3.083 -0.687 -0.245", "Si 1.427 1.273 2.641", "O -3.423 -1.681 -1.694", "O -3.405 -1.495 -0.264", "O -1.028 -2.261 0.940", "O -2.683 1.076 -0.011", "O -0.890 -1.096 -2.413", "H 0.540 2.999 -0.433", "H 2.322 2.890 -0.518", "H 1.320 2.093 -1.765", "H -1.919 -2.122 0.539", "H 3.034 -1.018 -1.697", "H 4.412 -0.084 0.048", "H 2.978 -1.961 0.519", "H 2.732 1.891 3.003", "H 0.343 2.217 3.031", "H 1.267 0.033 3.449", "H -2.471 -1.531 -1.960", "H -3.261 -0.509 -0.165", "H -1.183 -2.317 1.895", "H -0.370 -0.812 0.455", "H -1.723 0.852 -0.035", "H -2.843 1.592 -0.816", "H -0.535 -0.637 -1.616", "H -0.319 -1.872 -2.526"], "saddle 1": ["C 0.206 -2.916 -0.703", "Si -0.020 -1.068 -0.398", "O -0.493 -0.564 -2.077", "Si -2.203 -0.631 0.486", "Si 1.962 0.190 -0.773", "O 0.330 -1.092 1.504", "O 1.622 -1.646 1.912", "O -1.282 1.976 -1.616", "O -0.329 2.898 0.628", "O 0.222 1.339 2.399", "H -0.723 -3.340 -1.121", "H 1.005 -3.091 -1.442", "H 0.454 -3.469 0.215", "H -1.241 -1.051 -2.457", "H -3.209 -0.594 -0.618", "H -2.656 -1.709 1.414", "H -2.371 0.649 1.233", "H 2.753 0.517 0.455", "H 2.891 -0.577 -1.657", "H 1.731 1.493 -1.457", "H 0.271 0.368 2.079", "H 2.225 -0.881 1.845", "H -1.004 2.564 -2.334", "H -0.985 1.062 -1.889", "H -0.678 2.494 -0.241", "H -0.048 2.110 1.470", "H 1.102 1.563 2.744", "H 0.468 3.405 0.398"], "intermediate 1": ["C -1.955 0.281 2.183", "Si -0.795 0.094 0.711", "O 0.346 1.418 0.605", "Si -2.170 1.303 -0.931", "Si -1.038 -1.927 -0.548", "O 0.527 -0.909 1.552", "O 1.320 -0.167 2.563", "O 1.637 1.894 -1.477", "O 2.254 -0.378 -2.280", "O 2.569 -1.745 -0.014", "H -2.135 1.345 2.406", "H -2.931 -0.175 1.948", "H -1.565 -0.203 3.093", "H 1.028 1.335 1.301", "H -2.608 2.659 -0.460", "H -1.492 1.572 -2.243", "H -3.446 0.613 -1.312", "H -0.439 -3.212 -0.083", "H -2.503 -2.177 -0.697", "H -0.524 -1.713 -1.936", "H 3.392 -1.503 0.438", "H 0.778 -0.268 3.367", "H 1.080 2.354 -2.130", "H 1.058 1.727 -0.606", "H 2.390 -0.914 -1.444", "H 1.499 -0.792 -2.730", "H 1.887 0.933 -1.867", "H 1.838 -1.448 0.591"], "saddle 2": ["C 0.732 1.404 -2.208", "Si 0.346 0.923 -0.435", "O 1.338 -0.407 0.088", "Si 1.724 2.571 0.754", "Si -1.603 2.036 0.540", "O -1.046 -0.159 -0.632", "O -0.824 -1.502 -1.491", "O 0.544 -2.352 1.516", "O -0.003 -3.886 -0.458", "O -1.893 -1.572 1.573", "H 0.393 2.435 -2.403", "H 1.817 1.370 -2.399", "H 0.231 0.736 -2.926", "H 2.262 -0.184 0.276", "H 1.646 3.936 0.146", "H 3.189 2.241 0.794", "H 1.343 2.763 2.190", "H -2.952 1.950 -0.092", "H -1.775 1.627 1.966", "H -1.265 3.493 0.575", "H -2.179 -0.984 2.289", "H -1.631 -1.460 -2.031", "H 0.434 -3.085 0.808", "H 0.916 -1.550 0.975", "H 0.744 -4.200 -0.991", "H -0.346 -3.083 -0.928", "H -0.424 -2.074 1.711", "H -1.717 -0.987 0.793"], "the products' complex": ["C 1.623 1.861 -1.605", "Si 0.831 1.120 -0.104", "O 1.577 -0.331 0.184", "Si 0.879 2.457 1.827", "Si -1.873 0.794 -1.648", "O -0.782 0.829 -0.406", "O -1.715 -1.088 1.663", "O 0.854 -1.516 2.468", "O -1.706 -2.943 -0.356", "O 0.707 -2.350 -1.514", "H 1.116 2.796 -1.893", "H 2.684 2.088 -1.411", "H 1.569 1.158 -2.454", "H 1.095 -1.657 -0.931", "H 0.228 3.770 1.568", "H 2.274 2.712 2.276", "H 0.148 1.789 2.937", "H -2.091 2.167 -2.164", "H -3.140 0.250 -1.112", "H -1.377 -0.069 -2.747", "H 1.334 -3.088 -1.482", "H -1.545 -0.277 1.151", "H -0.117 -1.388 2.305", "H 1.390 -0.775 1.060", "H -1.775 -1.785 0.963", "H -2.390 -2.771 -1.020", "H 1.051 -0.995 3.261", "H -0.848 -2.756 -0.814"]}, "run_times": ["search by a learned potential (OrbMol-v2) plus a model of solvation (28 atoms): 761 s on 32 vCPUs (Intel Xeon).", "convergence of saddles, with the descents to their ends, by B3LYP-D4 in C-PCM water, in PySCF, 2 runs (28 atoms): 571 to 1,251 s each on 8 vCPUs (Intel Xeon).", "relaxation of the lowest candidates by B3LYP-D4 in C-PCM water, in PySCF, 4 runs (28 atoms): 49 to 524 s each on 8 vCPUs (AMD EPYC, Intel Xeon).", "vibrations by B3LYP-D4 in C-PCM water, in PySCF, 7 runs (15 to 28 atoms): 103 to 1,596 s each on 16 vCPUs (AMD EPYC, Intel Xeon).", "search by a learned potential (OrbMol-v2) plus a model of solvation, 3 runs (13 to 16 atoms): 21 to 123 s each on 16 vCPUs (AMD EPYC).", "relaxation of the lowest candidates by B3LYP-D4 in C-PCM water, in PySCF, 5 runs (3 to 16 atoms): 17 to 203 s each on 4 vCPUs (AMD EPYC, Intel Xeon).", "vibrations by B3LYP-D4 in C-PCM water, in PySCF, 3 runs (3 to 13 atoms): 7 to 184 s each on 4 vCPUs (AMD EPYC, Intel Xeon).", "search by a learned potential (OrbMol-v2) plus a model of solvation, 2 runs (3 to 4 atoms): 10 to 60 s each on 4 vCPUs (AMD EPYC).", "def2-TZVPD single points in PySCF, in four functionals in SMD water, and in ωB97M-V also in C-PCM and a vacuum, 10 runs (3 to 28 atoms): 18 to 1,007 s each on 4 vCPUs (AMD EPYC, Intel Xeon)."]}